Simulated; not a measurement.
{"formula": "Ba2UO2(PO4)2", "space_group": "C2/m", "property": "orbital make-up of the electronic states", "method": {"name": "r²SCAN, with Löwdin's projections of the states", "program": "our DFT code", "known_error": "In our tests on 61 crystals, our DFT code and VASP agreed within 0.05 eV on a centre and 1 point on a share nine times in ten, but another choice of orbitals often changes a share by 10 to 60% of itself, and typically moves a centre by 0.1 eV, or by 0.3 for an early metal's d and 0.7 for a metal's p."}, "notes": ["Our DFT code projects the states on free atoms' orbitals, made orthogonal by Löwdin's method, and our own script averages over energy, so counts and shares are approximate.", "A shell's centre is the mean energy of the middle 80% of its filled states, over all its element's atoms, and its marks are the means around their 10% and 90% points. Its count includes its share of the bonds, so a formally empty shell has one too.", "What a shell has below the lowest energy that is counted, as in the 2s bands of N, O and F, is left out, so its count can be short.", "Energies are from the valence-band top, and states are counted down to −12 eV, or −17 for Ba 5p. A shell may have gaps between its marks, so its centre is a mean and needn't be a level. Weight in a distant band can pull a mark far out, and the centre too.", "In reality the 5f states of U are much changed by spin–orbit coupling and by correlation, which are left out, so their figures are only a rough guide.", "The shares of the highest filled and the lowest empty state are means over any states that are degenerate with them. Those within 0.3 eV can differ, since a flatter band nearby can outweigh that state.", "The rest of the states lies in shells that aren't named, such as most elements' outer s, or in no orbital, as between the atoms. Most metals' empty p shells aren't projected on, so their neighbours' counts and shares take in part of that weight.", "The empty d shell of Ba is projected on for the shares, and not for the counts.", "The d shells of Ba and U are wide enough to take in part of the neighbours' states, so their weight in the filled states can be too high.", "These states are calculated without spin–orbit coupling, which would split Ba 5p.", "The remaining notes are on the crystal's structure and ground state.", "A real form can lie above another if it is made at high pressure or temperature. DFT can also misrank two forms, as r²SCAN puts rutile above anatase, and hcp Co above bcc.", "Where empty 5f levels set the gap, that in r²SCAN can be far narrower than a hybrid functional's, and we haven't tested it against measurement.", "With spin–orbit coupling a gap in r²SCAN is usually too narrow, so it needn't be nearer the real one than the gap without."], "caution": "The crystal's structure or ground state is in some doubt; see the notes after the results.", "values": {"filled_shells": {"Ba 5p": {"electrons_per_atom": 6.0, "centre_eV": -10.17, "lower_mark_eV": -10.3, "upper_mark_eV": -9.3}, "U 6d": {"electrons_per_atom": 1.7, "centre_eV": -3.49, "lower_mark_eV": -6.2, "upper_mark_eV": -2.0}, "U 5f": {"electrons_per_atom": 2.6, "centre_eV": -1.71, "lower_mark_eV": -3.9, "upper_mark_eV": -0.4}, "P 3p": {"electrons_per_atom": 1.1, "centre_eV": -4.59, "lower_mark_eV": -5.6, "upper_mark_eV": -2.4}, "O 2p": {"electrons_per_atom": 4.9, "centre_eV": -2.38, "lower_mark_eV": -5.4, "upper_mark_eV": -0.4}}, "shares_within_0.3_eV_of_the_valence_band_top_percent": {"O 2p": 92, "U 5f": 4, "Ba 5d": 1, "the rest": 3}, "shares_within_0.3_eV_of_the_conduction_band_bottom_percent": {"U 5f": 97, "O 2p": 2, "the rest": 1}, "shares_of_the_highest_filled_state_percent": {"O 2p": 94, "U 5f": 4, "Ba 5d": 1, "the rest": 2}, "shares_of_the_lowest_empty_state_percent": {"U 5f": 99, "O 2p": 1}}, "structure": {"cell": {"a": 12.634, "b": 5.457, "c": 7.004, "beta": 103.1}, "sites": [["Ba", "4i", 0.3382, 0, 0.2942], ["U", "2a", 0, 0, 0], ["P", "4i", 0.3518, 0, 0.7758], ["O", "4i", 0.0302, 0, 0.7625], ["O", "4i", 0.244, 0, 0.6264], ["O", "4i", 0.4486, 0, 0.6811], ["O", "8j", 0.1425, 0.2733, 0.0845]], "relaxed_in": "r²SCAN", "starting_structure": "a measured one from the Crystallography Open Database"}, "ground_state": {"method": "r²SCAN", "program": "our DFT code", "energy_above_hull_meV_per_atom": 6, "magnetic_order": "none"}, "notes_on_the_results": {"notes": ["The highest energy at which Ba 5p holds most of the states is −10.02 eV, and the next band begins 2.45 eV above that.", "The remaining notes are on the crystal's structure and ground state.", "The crystal lies 6 meV per atom above another structure of this formula, a measured one (COD 4340351) in space group P-1."]}, "run_times": {"this_property": ["Our DFT code, r²SCAN single point with density of states, 2 runs (15 atoms, 100 k-points, 968-point k-mesh for the density of states): 35 to 41 s each on 16 vCPUs (AMD EPYC).", "Of these, the runs added for the analysis of the shells (methods run: r²SCAN) used 9.3 vCPU-minutes.", "Of these, the runs added for the analysis of the band edges (methods run: r²SCAN) used 11 vCPU-minutes.", "A calculation may also rest on runs that weren't added for it."]}}